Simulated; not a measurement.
{"formula": "Sc3Cu3Ga8", "space_group": "Immm", "property": "relaxed structure and formation energy", "method": {"name": "r²SCAN", "program": "dft", "known_error": "On alloys and other crystals with few anions or none in our tests, it missed measured formation enthalpies by 0.05 eV per atom and volumes by 1.5% on average. Its competing phases and elements may have used any of our builds. Put on one zero, their energies agreed within 0.13 meV per atom in nine of ten, but about one magnetic run in fifty ended in another state."}, "notes": ["A learned potential took the relaxation's first steps, and DFT finished it. No distortion of lower symmetry was looked for, except any that an order of spins or orbitals brings, so the crystal may be unstable against one.", "The hull is built from a list of measured and predicted phases of these elements, in the same method. Most of those were relaxed by a learned potential and then loosely by DFT, which in a few left the potential's cell as it was.", "In our tests the cohesive energies of 22 transition metals missed by 0.4 eV per atom on average, and a compound carries its elements' errors in proportion.", "The states at the Fermi level are averaged over about 0.1 eV.", "A label such as Sc1 counts that element's sites, in the structure's order.", "The formation energy is relative to hcp Sc (ferromagnetic in r²SCAN, unlike the real metal; the moments lower that metal by about 40 meV per Sc atom), fcc Cu and α-Ga.", "Our list of phases has no other structure of this formula, so none was compared."], "values": {"formation_energy_eV_per_atom": -0.454, "energy_above_hull_meV_per_atom": 12, "cohesive_energy_eV_per_atom": 3.77, "band_gap_eV": 0.0, "states_at_fermi_level_per_eV_per_atom": 0.37, "unenhanced_sommerfeld_coefficient_mJ_per_K2_per_mol_of_atoms": 0.86, "density_g_per_cm3": 6.56, "volume_Å3_per_atom": 15.96, "magnetic_order": "none", "dimensions_of_bonding": 3, "is_polar": false, "nearest_neighbours_Å": {"Ga–Ga": 2.47, "Cu–Ga": 2.48, "Sc–Cu": 2.9, "Sc–Ga": 2.91}, "neighbours": {"Sc1": "12 Ga (8 at 2.97 and 4 at 3.15 Å) and 2 Sc at 3.55 Å", "Sc2": "4 Cu (2 at 2.90 and 2 at 3.12 Å), 12 Ga (8 at 2.91 to 2.96 and 4 at 3.37 to 3.46 Å) and 1 Sc at 3.55 Å", "Cu1": "4 Ga at 2.48 Å, 4 Cu at 2.63 Å and 4 Sc at 3.12 Å", "Cu2": "6 Ga (2 at 2.50 and 4 at 2.58 Å), 2 Cu at 2.63 Å and 2 Sc at 2.90 Å", "Ga1": "3 Cu (1 at 2.48 and 2 at 2.58 Å), 3 Ga (2 at 2.53 and 1 at 2.66 Å) and 4 Sc (2 at 2.91, 1 at 3.15 and 1 at 3.37 Å) [1 more Ga at 3.14 Å]", "Ga2": "4 Ga (1 at 2.47, 2 at 2.53 and 1 at 2.66 Å), 1 Cu at 2.50 Å and 4 Sc (2 at 2.96 and 2 at 2.97 Å)"}, "lowest_mixture_of_other_formulas": [{"formula": "ScCuGa2", "space_group": "Cmcm", "share_of_atoms": 0.476, "formation_energy_eV_per_atom": -0.516, "structure_is_from": "Alexandria"}, {"formula": "ScGa3", "space_group": "Pm-3m", "share_of_atoms": 0.318, "formation_energy_eV_per_atom": -0.513, "structure_is_from": "the Materials Project"}, {"formula": "ScCu6Ga6", "space_group": "Immm", "share_of_atoms": 0.206, "formation_energy_eV_per_atom": -0.277, "structure_is_from": "Alexandria"}], "energy_above_that_mixture_meV_per_atom": 12}, "structure": {"cell": {"a": 4.062, "b": 9.291, "c": 11.844}, "sites": [["Sc", "2a", 0, 0, 0], ["Sc", "4i", 0, 0, 0.2998], ["Cu", "2d", 0.5, 0, 0.5], ["Cu", "4h", 0, 0.1794, 0.5], ["Ga", "8l", 0, 0.2937, 0.1324], ["Ga", "8l", 0, 0.3671, 0.3493]], "relaxed_in": "r²SCAN", "before_relaxation": {"source": "a calculated one from the Alexandria database", "space_group": "Immm", "cell": {"a": 4.123, "b": 9.354, "c": 11.953}, "sites": [["Sc", "2a", 0, 0, 0], ["Sc", "4i", 0, 0, 0.2963], ["Cu", "2d", 0.5, 0, 0.5], ["Cu", "4h", 0, 0.1716, 0.5], ["Ga", "8l", 0, 0.295, 0.1345], ["Ga", "8l", 0, 0.3662, 0.3518]]}}, "notes_on_the_results": {"notes": ["The relaxed crystal is itself among the listed phases, one built by analogy with a form of Lu₃Cu₃Ga₈.", "No lower state came from starting with parallel or opposed spins."]}, "run_times": {"relaxation_and_ground_state": ["The learned potential PET-MAD, first guess at the structure, which DFT may not use (14 atoms): 13 s on 4 vCPUs (AMD EPYC).", "r²SCAN single point, 10 runs (14 atoms): from 13 s (135 k-points, light settings) to 37 s (135 k-points, spin-polarised, light settings) on 4 vCPUs (AMD EPYC), summing to 3.3 min.", "r²SCAN single point, 4 runs: from 13 s (14 atoms, 432 k-points) to 27 s (28 atoms, 90 k-points, spin-polarised, light settings) on 16 vCPUs (AMD EPYC), summing to 90 s.", "r²SCAN relaxation (14 atoms, 160 k-points, 5 steps): 12 s on 16 vCPUs (AMD EPYC).", "r²SCAN single point with band energies (14 atoms, 288 k-points, bands at 204 k-points): 20 s on 16 vCPUs (AMD EPYC).", "Together these used 47 vCPU-minutes."]}}